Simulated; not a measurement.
{"material": "amorphous B₄₅Si₃₂Zr₂₃ oxynitride with 20% N", "family": "silicate glasses and oxynitrides", "design": {"base": "B", "second": "Si", "second_percent": 32, "third": "Zr", "third_percent": 23, "fourth": null, "fourth_percent": 0, "nitrogen": 20}, "nominal_atomic_percent": {"B": 17.22, "N": 12.35, "O": 49.39, "Si": 12.24, "Zr": 8.8}, "method": "The learned potential PET-MAD-S 1.6 cooled 6 melts of about 101 atoms (starting temperature 4000 to 4300 K) at 110 to 120 K/ps, with its pressure corrected to DFT's, to 45% of their starting temperature, and then to 300 K in a few ps. r²SCAN+rVV10 then relaxed each glass's atoms and volume at 0 K. Springs kept the hot anions from pairing. So fast a quench leaves more disorder than a real glass has, and the composition may really crystallise or unmix. VASP then calculated the cells in r²SCAN+rVV10 at one k-point, without spin. A cell counts as relaxed if no force is over 0.15 eV/Å. A learned potential proposes how the ions follow a strain or a field, and directions in which it slides are pinned. That can leave one cell's modulus a fifth too high. The moduli are Voigt's averages, an upper bound. Neighbours are counted within 1.32 times the cation's usual distance to its three nearest anions, and their means are over the cations. The mean bond length averages each kind of bond's median. The formation energy is from the elements' crystals and molecules, whose runs had their own cutoff and k-meshes, with no correction. The electrons' responses are plain r²SCAN's. The spectrum is of independent electrons on a finer mesh, with the empty bands raised by HSE06's shift. Tauc's line is fitted where α is 30,000 to 200,000 per cm, and no gap is given where it ends well below the cells' lowest transitions. The index is at 633 nm, from ε∞ in a finite field, with that spectrum's dispersion.", "check_against_measurements": {"summary": "Against measurements on dense films and bulk glasses of oxides and oxynitrides, this method's mean error, and its root-mean-square error in a change, were: density 1% low and 5% (45 cases); Young's modulus 18% low and 21% (29 cases); index 1% high and 3% (34 cases); dielectric constant κ 3% low and 37% (76 cases); Tauc gap 13% low and 23% (31 cases, and 1 with no value). Over amorphous materials of all sorts, they were 1% high and 2% for 50 bond lengths, and 1% high and 13% for 53 coordination numbers. No formation energy or thermal conductivity was compared.", "properties": {"density": {"bar": "met", "least_change_taken_as_resolved": "12%"}, "Young's modulus": {"bar": "missed, with an error in a change of 21% (23% among films), against a bar of 11% and 64% for predicting no change", "least_change_taken_as_resolved": "26%"}, "refractive index": {"bar": "missed, with an error in a change of 4.1% among films, against a bar of 3.5% and 19% for predicting no change", "least_change_taken_as_resolved": "7%"}, "dielectric constant κ": {"bar": "missed, with an error in a change of 37% (45% among films), against a bar of 15% and 90% for predicting no change", "least_change_taken_as_resolved": "57%"}, "Tauc gap": {"bar": "missed, with an error in a change of 23%, against a bar of 9% and 39% for predicting no change", "least_change_taken_as_resolved": "26%"}, "mean bond length": {"bar": "missed, with an error in a change of 2.7% among films, against a bar of 2% and 22% for predicting no change", "least_change_taken_as_resolved": "4%"}, "mean coordination number": {"bar": "missed, with an error in a change of 13% (15% among films), against a bar of 10% and 69% for predicting no change", "least_change_taken_as_resolved": "17%"}}}, "density_g_per_cm3": {"mean": 3.08, "standard_error": 0.036, "cells": 6}, "youngs_modulus_gpa": {"mean": 75.564, "standard_error": 4.069, "cells": 4}, "refractive_index": {"mean": 1.784, "standard_error": 0.01, "cells": 4}, "static_dielectric_constant": {"mean": 8.066, "standard_error": 0.191, "cells": 4}, "tauc_gap_ev": {"mean": 4.541, "standard_error": 0.186, "cells": 4}, "mean_coordination": {"mean": 3.952, "standard_error": 0.022, "cells": 6}, "mean_bond_length_angstrom": {"mean": 1.72, "standard_error": 0.005, "cells": 6}, "formation_energy_ev_per_atom": {"mean": -2.525, "standard_error": 0.009, "cells": 6}, "reuss_lower_bound_on_youngs_modulus_gpa": 54.161, "neighbours": {"B": {"N": {"number": 1.01, "median_distance_angstrom": 1.449}, "O": {"number": 1.981, "median_distance_angstrom": 1.375}}, "N": {"B": {"number": 1.419, "median_distance_angstrom": 1.449}, "Si": {"number": 0.986, "median_distance_angstrom": 1.711}, "Zr": {"number": 0.662, "median_distance_angstrom": 2.183}}, "O": {"B": {"number": 0.689, "median_distance_angstrom": 1.375}, "Si": {"number": 0.753, "median_distance_angstrom": 1.628}, "Zr": {"number": 0.853, "median_distance_angstrom": 2.104}}, "Si": {"N": {"number": 0.986, "median_distance_angstrom": 1.711}, "O": {"number": 3.041, "median_distance_angstrom": 1.628}}, "Zr": {"N": {"number": 0.925, "median_distance_angstrom": 2.183}, "O": {"number": 4.811, "median_distance_angstrom": 2.104}}}, "spectrum": {"note": "Near and below the gap it includes the defect states that so fast a quench leaves.", "photon_energy_ev": [3.5, 4.0, 4.5, 5.0, 5.5, 6.0, 6.5, 7.0, 7.5], "epsilon_2": [0.0, 0.0, 0.04, 0.202, 0.392, 0.801, 1.289, 1.902, 2.325]}, "notes_on_the_results": {"remarks": ["Cell 2 gave no elastic constants. They came out unstable, which this method's noise can cause.", "Cell 6 gave no elastic constants. They came out unstable, which this method's noise can cause.", "HSE06's highest filled and lowest empty levels at Γ, which may be a defect's, lie 4.58, 4.66, 4.11, 4.53 eV apart in the cells. It puts the six levels on each side of the gap 1.05 eV further apart, on average, than r²SCAN does.", "Tauc's line is fitted to the cells' mean r²SCAN spectrum of independent electrons, raised by that much, where α is 30,000 to 200,000 cm⁻¹. α first reaches 10,000 cm⁻¹ at 4.70 eV and 100,000 cm⁻¹ at 5.95 eV.", "The cells' own indices are 1.796, 1.753, 1.793, 1.792, and those cells' mean density is 3.113 g/cm³."]}, "run_times": ["melt and quench on the learned potential PET-MAD-S 1.6 (with VASP's single points, to correct its pressure), 6 runs (97 to 102 atoms): 5,375 to 7,012 s each on 4 vCPUs (AMD EPYC).", "r²SCAN+rVV10 relaxation in VASP, 6 runs (97 to 102 atoms): 197 to 880 s each on 16 vCPUs (AMD EPYC, Intel Xeon).", "r²SCAN response to a field in VASP, 4 runs (97 to 102 atoms): 792 to 2,006 s each on 16 vCPUs (AMD EPYC, Intel Xeon).", "r²SCAN+rVV10 force constants in VASP, 4 runs (97 to 102 atoms): 418 to 543 s each on 16 vCPUs (AMD EPYC, Intel Xeon).", "r²SCAN+rVV10 elastic constants in VASP, 4 runs (97 to 102 atoms): 931 to 1,855 s each on 16 vCPUs (AMD EPYC).", "HSE06 levels in VASP, 4 runs (97 to 102 atoms): 125 to 190 s each on 16 vCPUs (AMD EPYC).", "r²SCAN optical spectrum in VASP, 4 runs (97 to 102 atoms): 391 to 637 s each on 16 vCPUs (AMD EPYC, Intel Xeon).", "r²SCAN response to a field in VASP (again, by damped steps, as the Born charges had missed their sum rule) (99 atoms): 1,594 s on 16 vCPUs (AMD EPYC).", "r²SCAN+rVV10 elastic constants in VASP, with no result, 2 runs: 604 to 648 s each on 16 vCPUs (Intel Xeon)."]}